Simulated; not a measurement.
{"material": "amorphous Mg₀.₆Si₀.₄O₁.₀₂N₀.₂₅ on 4H-SiC", "family": "amorphous insulators on GaN and silicon carbide", "design": {"channel": "4H-SiC", "host": "Mg", "guest": "Si", "share": 0.4, "nitrogen": 0.2}, "what": "one cell of amorphous Mg₀.₆Si₀.₄O₁.₀₂N₀.₂₅", "formula": "Mg33N14O56Si22", "method": "Quenched from the melt with the learned potential PET-MAD, which also gave the vibrations, and relaxed with its cell in r²SCAN (our DFT code). The gap with vibrations is from one snapshot, so its difference from the gap at rest is noisy. A gap is at Γ. It passes over one filled level for every 20 anions, and up to as many empty ones that are spread over fewer than ten atoms. The optical permittivity is from r²SCAN in VASP.", "check_against_measurements": {"summary": "Barriers for holes were compared with 18 photoemission values from three groups, mostly of simple oxides on GaN. A change of insulator within one group's values was 0.63 eV off, against 1.03 eV for predicting no change, but among the metal oxides alone it was hardly better than predicting no change. Barriers for electrons failed the same check (1.6 eV off, no better than no change), and oxynitrides, the interface's own dipole and the other properties are unchecked.", "properties": {"barrier for holes": {"bar": "missed, with an error in a change of 0.63 eV, where 0.5 was allowed and predicting no change gives 1.03", "least_change_taken_as_resolved": "0.65 eV"}}, "failed": {"barrier for electrons": "an error in a change of 1.63 eV, against a bar of 0.50 and 1.60 for predicting no change"}}, "known_limit": "Against 12 measured cases on GaN and SiC, ten of this method's conduction edges were within about 0.8 eV, as often high as low. MgO's was about 3 eV too low, and that of an oxide of Al and Ti 1.5 eV too high. So a change in the barrier for electrons between insulators was no better than predicting none.", "caveats": ["By our own rule, a cell is partly crystallised if its cations' strongest Bragg peak is over half a perfect crystal's. Glassy ones have 0.15 to 0.4 of it, and some lie between.", "The hybrid's gaps of these glasses can miss those of real films by about 2 eV either way. Silica's is 9.9 eV against a measured 8.9 (Afanas'ev and Stesmans, 2000), and MgO's barriers on GaN are 2.3 eV for holes and 0.1 for electrons, against a measured 1.2 and 2.8 (Supardan and colleagues, 2019)."], "quench_ps": 13.8, "partly_crystallised": false, "density_g_cm3": 2.731, "optical_permittivity_zz": 2.78, "gap_ev": {"r2scan": 3.448, "hse06": 4.34, "dielectric_dependent_pbe0": 6.014, "dielectric_dependent_pbe0_with_vibrations": 6.024}, "cations": {"Mg": {"anions_around": 4.515, "median_bond_angstrom": 2.046}, "Si": {"anions_around": 4.0, "median_bond_angstrom": 1.67}}, "largest_force_left_ev_angstrom": 0.022, "structure_from_learned_potential": {"lattice_angstrom": [[11.481, 0.0, 0.0], [0.0, 11.481, 0.0], [0.0, 0.0, 11.481]], "sites_fractional": [["Mg", 0.5729, 0.5094, 0.5225], ["O", 0.1612, 0.9122, 0.2452], ["O", 0.6578, 0.8413, 0.7416], ["O", 0.1235, 0.4843, 0.7158], ["Mg", 0.3708, 0.5163, 0.9379], ["N", 0.3272, 0.7171, 0.2199], ["O", 0.727, 0.9927, 0.9015], ["Mg", 0.3333, 0.4671, 0.4648], ["Si", 0.652, 0.4335, 0.8864], ["Si", 0.4752, 0.0374, 0.4233], ["Mg", 0.8821, 0.9982, 0.8296], ["O", 0.3723, 0.6237, 0.5364], ["O", 0.543, 0.7442, 0.3644], ["Mg", 0.2486, 0.1514, 0.5911], ["N", 0.1231, 0.0735, 0.0124], ["Si", 0.4094, 0.6239, 0.1427], ["O", 0.565, 0.1795, 0.904], ["N", 0.5658, 0.9597, 0.5063], ["O", 0.4143, 0.6655, 0.0032], ["O", 0.9427, 0.5021, 0.9177], ["N", 0.0828, 0.4972, 0.1574], ["Mg", 0.6659, 0.8351, 0.432], ["O", 0.4197, 0.1524, 0.4943], ["Si", 0.5654, 0.6141, 0.3127], ["O", 0.3475, 0.1328, 0.9129], ["Mg", 0.3261, 0.9018, 0.2108], ["O", 0.72, 0.3605, 0.7833], ["O", 0.6338, 0.2123, 0.5731], ["Si", 0.3595, 0.3495, 0.192], ["O", 0.1988, 0.1352, 0.4118], ["Mg", 0.4274, 0.3979, 0.7351], ["Si", 0.1056, 0.3542, 0.1706], ["O", 0.7817, 0.7259, 0.5157], ["Mg", 0.7737, 0.0223, 0.0715], ["Mg", 0.6899, 0.0801, 0.473], ["O", 0.8418, 0.7151, 0.2488], ["Si", 0.2021, 0.5829, 0.7788], ["Mg", 0.0795, 0.4211, 0.569], ["O", 0.6309, 0.0965, 0.1265], ["O", 0.8889, 0.1142, 0.9729], ["Mg", 0.8538, 0.4712, 0.734], ["Mg", 0.9195, 0.7993, 0.4223], ["Mg", 0.6177, 0.6867, 0.0161], ["O", 0.8048, 0.4965, 0.1693], ["O", 0.0543, 0.7087, 0.3498], ["Mg", 0.0758, 0.5896, 0.0195], ["O", 0.8895, 0.9146, 0.1327], ["Mg", 0.0586, 0.9905, 0.6195], ["O", 0.0072, 0.9595, 0.4604], ["Mg", 0.0746, 0.4122, 0.859], ["O", 0.8482, 0.147, 0.474], ["O", 0.3656, 0.482, 0.128], ["N", 0.1391, 0.7157, 0.7658], ["O", 0.69, 0.5734, 0.882], ["Si", 0.9047, 0.0381, 0.4001], ["O", 0.0214, 0.7304, 0.5658], ["Mg", 0.3916, 0.8281, 0.9522], ["O", 0.2387, 0.3001, 0.1296], ["Mg", 0.1998, 0.9605, 0.4171], ["O", 0.4728, 0.3791, 0.5659], ["O", 0.0152, 0.732, 0.0859], ["O", 0.2272, 0.7881, 0.4701], ["Mg", 0.514, 0.8963, 0.6523], ["O", 0.2162, 0.3271, 0.5229], ["Mg", 0.6445, 0.4175, 0.158], ["N", 0.4196, 0.2164, 0.7088], ["Si", 0.9826, 0.2241, 0.7265], ["Mg", 0.8459, 0.6381, 0.9098], ["O", 0.401, 0.7854, 0.708], ["O", 0.9744, 0.8875, 0.732], ["Si", 0.6199, 0.9163, 0.8541], ["O", 0.7189, 0.2756, 0.2494], ["N", 0.9965, 0.2781, 0.0968], ["O", 0.5729, 0.1143, 0.3423], ["O", 0.3575, 0.9877, 0.0692], ["N", 0.9042, 0.5365, 0.4005], ["O", 0.5612, 0.8408, 0.9558], ["N", 0.4885, 0.2765, 0.1726], ["O", 0.5577, 0.6221, 0.6547], ["O", 0.7878, 0.7379, 0.0269], ["O", 0.9413, 0.0894, 0.2749], ["Si", 0.4953, 0.2375, 0.5829], ["Mg", 0.9065, 0.2555, 0.2739], ["N", 0.0767, 0.3262, 0.3194], ["Si", 0.0062, 0.7475, 0.7106], ["Si", 0.7936, 0.5843, 0.4829], ["Si", 0.4186, 0.6499, 0.6661], ["O", 0.3135, 0.3457, 0.3302], ["O", 0.8592, 0.1469, 0.7435], ["O", 0.0336, 0.2494, 0.8646], ["Si", 0.0185, 0.1753, 0.9926], ["Si", 0.8851, 0.7752, 0.1226], ["O", 0.4749, 0.5228, 0.3718], ["O", 0.7978, 0.9415, 0.3954], ["O", 0.5109, 0.4274, 0.8833], ["O", 0.0835, 0.1471, 0.6697], ["O", 0.7123, 0.3695, 0.0006], ["Si", 0.8196, 0.5736, 0.2829], ["O", 0.5091, 0.9983, 0.7944], ["Si", 0.4607, 0.1358, 0.8214], ["Si", 0.6047, 0.1947, 0.2269], ["Mg", 0.8852, 0.4117, 0.0513], ["Mg", 0.4759, 0.1353, 0.0506], ["O", 0.1572, 0.5532, 0.4715], ["N", 0.9434, 0.3445, 0.6562], ["Si", 0.2574, 0.0303, 0.97], ["N", 0.6941, 0.5667, 0.3688], ["Mg", 0.7934, 0.2581, 0.6097], ["O", 0.2642, 0.9189, 0.8825], ["Mg", 0.0609, 0.5163, 0.3279], ["Mg", 0.7122, 0.6884, 0.6862], ["Mg", 0.1456, 0.7449, 0.2127], ["Mg", 0.7357, 0.2055, 0.8822], ["N", 0.3475, 0.5584, 0.7588], ["O", 0.1944, 0.5278, 0.9163], ["O", 0.8877, 0.6716, 0.748], ["O", 0.2263, 0.9791, 0.6056], ["O", 0.7509, 0.5181, 0.5989], ["Mg", 0.3737, 0.7339, 0.4001], ["N", 0.56, 0.6019, 0.1658], ["Si", 0.1266, 0.6927, 0.4711], ["O", 0.3764, 0.965, 0.3574], ["Mg", 0.2474, 0.8584, 0.7226], ["Mg", 0.0445, 0.9995, 0.1666], ["Si", 0.1944, 0.2723, 0.3905]]}, "structure_after_r2scan": {"lattice_angstrom": [[11.251, 0.123, 0.165], [0.123, 11.317, 0.124], [0.165, 0.124, 11.999]], "sites_fractional": [["Mg", 0.5581, 0.5242, 0.5214], ["O", 0.16, 0.9132, 0.2472], ["O", 0.6626, 0.8501, 0.7382], ["O", 0.1355, 0.4777, 0.7223], ["Mg", 0.3685, 0.5223, 0.9407], ["N", 0.3317, 0.7199, 0.2206], ["O", 0.7306, 0.988, 0.9002], ["Mg", 0.333, 0.4579, 0.4661], ["Si", 0.6479, 0.4378, 0.8978], ["Si", 0.4712, 0.0405, 0.4277], ["Mg", 0.8872, 0.9983, 0.8291], ["O", 0.3895, 0.6182, 0.5442], ["O", 0.546, 0.7477, 0.3521], ["Mg", 0.2399, 0.1471, 0.5813], ["N", 0.116, 0.072, 0.011], ["Si", 0.4104, 0.6219, 0.1448], ["O", 0.5658, 0.1777, 0.9123], ["N", 0.5633, 0.9577, 0.5049], ["O", 0.4142, 0.6653, 0.0108], ["O", 0.9485, 0.5136, 0.9355], ["N", 0.1008, 0.5054, 0.1668], ["Mg", 0.662, 0.8365, 0.423], ["O", 0.4173, 0.1529, 0.5082], ["Si", 0.5661, 0.6145, 0.3049], ["O", 0.3438, 0.1371, 0.9144], ["Mg", 0.3294, 0.9061, 0.2156], ["O", 0.7156, 0.3693, 0.7944], ["O", 0.6373, 0.2111, 0.5724], ["Si", 0.3594, 0.3479, 0.1951], ["O", 0.1926, 0.1317, 0.4164], ["Mg", 0.442, 0.4063, 0.7399], ["Si", 0.1092, 0.3579, 0.1695], ["O", 0.7756, 0.7181, 0.5068], ["Mg", 0.7661, 0.0199, 0.0636], ["Mg", 0.6898, 0.0798, 0.4726], ["O", 0.8426, 0.706, 0.2369], ["Si", 0.2049, 0.5834, 0.7812], ["Mg", 0.0855, 0.4249, 0.5809], ["O", 0.6209, 0.0814, 0.1348], ["O", 0.8798, 0.1262, 0.9755], ["Mg", 0.8325, 0.4712, 0.7151], ["Mg", 0.9188, 0.7973, 0.4261], ["Mg", 0.6216, 0.6869, 0.019], ["O", 0.8102, 0.478, 0.1791], ["O", 0.056, 0.7087, 0.3551], ["Mg", 0.0764, 0.5897, 0.0276], ["O", 0.8824, 0.9164, 0.133], ["Mg", 0.0528, 0.9911, 0.6134], ["O", 0.0107, 0.9554, 0.4599], ["Mg", 0.0712, 0.4183, 0.8637], ["O", 0.8524, 0.143, 0.4748], ["O", 0.3672, 0.4809, 0.1329], ["N", 0.1342, 0.7154, 0.7618], ["O", 0.6844, 0.5773, 0.8962], ["Si", 0.9097, 0.0373, 0.3978], ["O", 0.0209, 0.7262, 0.5646], ["Mg", 0.3906, 0.8316, 0.9691], ["O", 0.2437, 0.2948, 0.1335], ["Mg", 0.1972, 0.9566, 0.4118], ["O", 0.4695, 0.3815, 0.5649], ["O", 0.0261, 0.7407, 0.0899], ["O", 0.233, 0.784, 0.4643], ["Mg", 0.5138, 0.9099, 0.6544], ["O", 0.2085, 0.3233, 0.5138], ["Mg", 0.6428, 0.411, 0.1599], ["N", 0.4322, 0.2249, 0.7177], ["Si", 0.981, 0.2276, 0.7315], ["Mg", 0.8441, 0.6415, 0.9002], ["O", 0.401, 0.7934, 0.699], ["O", 0.9647, 0.8842, 0.7229], ["Si", 0.622, 0.9169, 0.8508], ["O", 0.7214, 0.2616, 0.2412], ["N", 0.0015, 0.287, 0.0913], ["O", 0.5706, 0.1193, 0.3485], ["O", 0.3534, 0.9859, 0.0676], ["N", 0.9059, 0.5313, 0.3944], ["O", 0.5623, 0.8381, 0.9489], ["N", 0.4911, 0.2746, 0.1742], ["O", 0.5671, 0.6242, 0.6617], ["O", 0.7972, 0.7379, 0.0232], ["O", 0.9459, 0.0888, 0.2768], ["Si", 0.4961, 0.2389, 0.5892], ["Mg", 0.9053, 0.2566, 0.2596], ["N", 0.0739, 0.3206, 0.3103], ["Si", 0.0033, 0.7434, 0.703], ["Si", 0.7881, 0.5742, 0.4712], ["Si", 0.4245, 0.6561, 0.6692], ["O", 0.3122, 0.3415, 0.3288], ["O", 0.857, 0.1496, 0.7487], ["O", 0.0285, 0.2534, 0.8636], ["Si", 0.014, 0.1814, 0.9922], ["Si", 0.8879, 0.7751, 0.1192], ["O", 0.4625, 0.5354, 0.3671], ["O", 0.8012, 0.94, 0.3951], ["O", 0.5055, 0.4261, 0.8924], ["O", 0.0818, 0.1445, 0.6754], ["O", 0.7085, 0.3696, 0.0053], ["Si", 0.8234, 0.5656, 0.2795], ["O", 0.5116, 0.004, 0.7963], ["Si", 0.4633, 0.1418, 0.8286], ["Si", 0.6027, 0.1848, 0.2277], ["Mg", 0.8756, 0.411, 0.0471], ["Mg", 0.4732, 0.1376, 0.0537], ["O", 0.1635, 0.5505, 0.4735], ["N", 0.9427, 0.3479, 0.6576], ["Si", 0.2548, 0.0312, 0.97], ["N", 0.6918, 0.5603, 0.3621], ["Mg", 0.8024, 0.2558, 0.5949], ["O", 0.2664, 0.9187, 0.8868], ["Mg", 0.0691, 0.5113, 0.3309], ["Mg", 0.7164, 0.7053, 0.6702], ["Mg", 0.1477, 0.7414, 0.216], ["Mg", 0.7381, 0.208, 0.8798], ["N", 0.354, 0.5669, 0.7639], ["O", 0.1935, 0.5318, 0.9156], ["O", 0.8818, 0.6621, 0.7369], ["O", 0.2236, 0.9739, 0.606], ["O", 0.7422, 0.5004, 0.5793], ["Mg", 0.3778, 0.7169, 0.3975], ["N", 0.5642, 0.5978, 0.1652], ["Si", 0.1289, 0.692, 0.4698], ["O", 0.3754, 0.9772, 0.3551], ["Mg", 0.2446, 0.8638, 0.7317], ["Mg", 0.0417, 0.9966, 0.1646], ["Si", 0.1882, 0.2697, 0.3866]]}, "run_times": ["r²SCAN and HSE06 on the channel's crystal in our DFT code (8 atoms): 8 s on 16 vCPUs (Intel Xeon).", "melt, quench and vibrations of the glass with PET-MAD, 6 runs (125 atoms): 2,626 to 3,524 s each on 4 vCPUs (AMD EPYC).", "r²SCAN relaxation of the glass in our DFT code, 6 runs (125 atoms): 134 to 455 s each on 16 vCPUs (AMD EPYC, Intel Xeon).", "levels of the glass in our DFT code, once with HSE06 and twice with dielectric-dependent PBE0, 6 runs (125 atoms): 234 to 472 s each on 16 vCPUs (AMD EPYC, Intel Xeon).", "melt and quench of the insulator on the channel with PET-MAD, 10 runs (299 atoms): 787 to 2,146 s each on 16 vCPUs (AMD EPYC, Intel Xeon).", "r²SCAN relaxation of the stack in our DFT code, 10 runs (395 atoms): 208 to 486 s each on 16 vCPUs (Intel Xeon)."]}